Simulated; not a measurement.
{"formula": "SrNiO3", "space_group": "P6_3/mmc", "property": "spin–orbit splittings at the band edges", "method": {"name": "r²SCAN with spin–orbit coupling", "program": "dft", "known_error": "In our tests on 11 semiconductors with no atom heavier than tellurium, r²SCAN's split-off energies were typically 5% under the measured ones (in Carrier and Wei, arXiv:cond-mat/0403409), while its gaps are usually too narrow, and its spin splittings have had only one test against measurement (Sakano et al., arXiv:1205.3005)."}, "notes": ["The bands, and so the gap, were made self-consistent with spin–orbit coupling, with no atom moved.", "The crystal has an inversion, which with time reversal keeps every level twofold, so no band's spins are split.", "Coordinates of k are in the reciprocal axes of the conventional cell.", "The remaining notes are on the crystal's structure and ground state.", "In a compound of low-spin Fe, Co or Ni without moments, the gap in r²SCAN+U can be too wide as well as too narrow."], "caution": "The crystal's structure or ground state is in some doubt; see the notes after the results.", "values": {"r²SCAN_gap_without_the_coupling_eV": 1.67, "r²SCAN_gap_with_the_coupling_eV": 1.66, "valence_top_at": "M", "conduction_bottom_at": "near k = (0.5, 0, 0.38)", "valence_spin_splitting_meV": 0, "valence_spin_splitting_coefficient_α_eV_Å": 0, "conduction_spin_splitting_meV": 0, "conduction_spin_splitting_coefficient_α_eV_Å": 0}, "structure": {"cell": {"a": 5.379, "c": 4.734}, "sites": [["Sr", "2c", "1/3", "2/3", 0.25], ["Ni", "2a", 0, 0, 0], ["O", "6h", 0.8459, 0.6918, 0.25]], "relaxed_in": "r²SCAN+U (U = 2.4 eV on Ni)", "starting_structure": "a calculated one from the Materials Cloud three-dimensional crystals database, as copied in the data set Massive Atomic Diversity"}, "ground_state": {"method": "r²SCAN+U", "program": "dft", "energy_above_hull_meV_per_atom": 17, "magnetic_order": "none"}, "notes_on_the_results": {"notes": ["Without the coupling, neither edge is a threefold level that lies clear of the other bands, so no split-off energy is given.", "The remaining notes are on the crystal's structure and ground state.", "The crystal lies 17 meV per atom above another structure of this formula, one from our own calculations in space group Pnma."]}, "run_times": {"this_property": ["r²SCAN single point, 2 runs (10 atoms): 2 s (5×5×5 k-mesh) and 5 s (392 k-points) on 4 vCPUs (AMD EPYC).", "r²SCAN single point with band energies, 2 runs (10 atoms, 5×5×5 k-mesh): 6 s (bands at 23 k-points) and 19 s (bands at 70 k-points) on 4 vCPUs.", "r²SCAN+SOC single point with band energies (10 atoms, 5×5×5 k-mesh, with a search for the band edges): 44 s on 16 vCPUs (AMD EPYC).", "Together these used 14 vCPU-minutes."]}}